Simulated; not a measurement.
{"formula": "CsF2", "space_group": "I4/mmm", "property": "effective masses", "method": {"name": "r²SCAN without spin–orbit coupling or phonons, as the bare bands' conductivity masses, averaged over each edge's carriers at 300 K", "program": "The DFT code and BoltzTraP2 26.3.1"}, "notes": ["A carrier's mass is the harmonic mean over directions.", "The distance to the next band is the least at one k-point, among the states within 0.1 eV of the edge.", "The masses are averaged over magnetic domains.", "The moments are held in their order, which a real crystal may have lost at 300 K. Another order, even of nearly the same energy, can halve or double a heavy mass.", "The remaining notes are on the crystal's structure and ground state.", "Where the moments lie on non-metals, the gap in r²SCAN can be far narrower than a hybrid functional's.", "r²SCAN can choose the wrong magnetic order, or give one to a crystal that really has none."], "caution": "Some of these results are doubtful; see the notes after them.", "structure": {"cell": {"a": 4.18, "c": 7.905}, "sites": [["Cs", "2a", 0, 0, 0], ["F", "4e", 0, 0, 0.3762]], "relaxed_in": "r²SCAN", "starting_structure": "a calculated one from the Alexandria database"}, "values": {"electron_mass_mₑ": 29, "electron_masses_by_direction_mₑ": {"in the ab plane": 49, "along c": 16}, "electron_density_of_states_mass_mₑ": 20, "effective_density_of_conduction_states_at_300_K_per_cm3": 2.2e+21, "distance_to_the_next_conduction_band_of_its_spin_eV": "over 5", "hole_mass_mₑ": 17, "hole_masses_by_direction_mₑ": {"in the ab plane": 28, "along c": 9.5}, "hole_density_of_states_mass_mₑ": 21, "effective_density_of_valence_states_at_300_K_per_cm3": 2.4e+21, "distance_to_the_next_valence_band_of_its_spin_eV": 0.0}, "ground_state": {"method": "r²SCAN", "program": "dft", "energy_above_hull_meV_per_atom": 0, "magnetic_order": "antiferromagnetic"}, "notes_on_the_results": {"notes": ["Electrons: 49.4 mₑ in the ab plane and 16.1 along c, with a harmonic mean of 29.3. Their density-of-states mass, with all bands and valleys, is 19.9 mₑ. At the edge's own wavevector, the next band of its spin lies 6.57 eV higher. Among the states within 0.1 eV of the edge, that vertical distance falls to about 5.68 eV.", "The gap of these bands, 2.50 eV, is well under HSE06's, 4.41, so their edges may be other states than the real ones, or have other shapes.", "The magnetic cell is twice as large as the crystal's primitive cell. That folds the bands, so the next band can be the same one, brought from another wavevector."], "on_the_method": {"known_error": "We have no test on magnets or on bands as narrow as its electrons' and holes', whose masses depend strongly on the functional, and whose real carriers often hop as small polarons."}}, "run_times": {"this_property": ["r²SCAN single point with band energies, 4 runs (6 atoms, 300 k-points, spin-polarised): from 6 s (bands at 113 k-points) to 28 s (bands at 320 k-points) on 16 vCPUs, summing to 72 s.", "r²SCAN single point with band energies (6 atoms, 300 k-points, bands at 1 k-point, spin-polarised): 23 s on 4 vCPUs (Intel Xeon).", "BoltzTraP2, band interpolation and Boltzmann transport (6 atoms, 10 bands, 379 irreducible k-points): 8 s on 4 vCPUs (Intel Xeon).", "Together these used 21 vCPU-minutes."]}}